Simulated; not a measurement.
{"formula": "Sc3ZrC2Sb2", "space_group": "P3m1", "property": "orbital make-up of the electronic states", "method": {"name": "r²SCAN, with Löwdin's projections of the states", "program": "our DFT code", "known_error": "In our tests on 61 crystals, our DFT code and VASP agreed within 0.05 eV on a centre and 1 point on a share nine times in ten, but another choice of orbitals often changes a share by 10 to 60% of itself, and typically moves a centre by 0.1 eV, or by 0.3 for an early metal's d and 0.7 for a metal's p."}, "notes": ["Our DFT code projects the states on free atoms' orbitals, made orthogonal by Löwdin's method, and our own script averages over energy, so counts and shares are approximate.", "A shell's centre is the mean energy of the middle 80% of its filled states, over all its element's atoms, and its marks are the means around their 10% and 90% points. Its count includes its share of the bonds, so a formally empty shell has one too.", "Energies are from the Fermi level, and states are counted down to −17 eV. A shell may have gaps between its marks, so its centre is a mean and needn't be a level. Weight in a distant band can pull a mark far out, and the centre too.", "Densities of states are of both spins, and are converged to about 5%, except beside narrow peaks and in dips. Those at the Fermi level are averaged over about 0.1 eV, so beside a steep edge they take in its tail.", "The rest of the states lies in shells that aren't named, such as most elements' outer s, or in no orbital, as between the atoms. Most metals' empty p shells aren't projected on, so their neighbours' counts and shares take in part of that weight.", "The d shell of Sc is wide enough to take in part of the neighbours' states, so its weight in the filled states and at the Fermi level can be too high.", "These states are calculated without spin–orbit coupling, which would split Sb 5p."], "structure": {"cell": {"a": 3.429, "c": 14.136}, "sites": [["Sc", "1a", 0, 0, 0], ["Sc", "1a", 0, 0, 0.3303], ["Sc", "1b", "1/3", "2/3", 0.4988], ["Zr", "1b", "1/3", "2/3", 0.8273], ["C", "1c", "2/3", "1/3", 0.4152], ["C", "1c", "2/3", "1/3", 0.9126], ["Sb", "1a", 0, 0, 0.6653], ["Sb", "1b", "1/3", "2/3", 0.1643]], "relaxed_in": "r²SCAN", "starting_structure": "a calculated one from the Open Quantum Materials Database"}, "values": {"filled_shells": {"Sc 3d": {"electrons_per_atom": 1.8, "centre_eV": null, "lower_mark_eV": null, "upper_mark_eV": -0.5}, "Zr 4d": {"electrons_per_atom": 2.9, "centre_eV": null, "lower_mark_eV": null, "upper_mark_eV": -0.7}, "C 2p": {"electrons_per_atom": 3.5, "centre_eV": -2.62, "lower_mark_eV": -4.0, "upper_mark_eV": -1.8}, "Sb 5s": {"electrons_per_atom": 1.7, "centre_eV": -9.85, "lower_mark_eV": -11.6, "upper_mark_eV": -6.1}, "Sb 5p": {"electrons_per_atom": 3.6, "centre_eV": -3.33, "lower_mark_eV": null, "upper_mark_eV": -1.2}}, "states_at_the_fermi_level_per_eV_per_atom": 0.52, "mean_states_per_eV_per_atom_in_ranges_from_the_fermi_level": {"−1.5 to 0 eV": 0.24, "−0.3 to 0 eV": 0.37, "0 to 0.3 eV": 0.54, "0 to 1.5 eV": 0.48}, "shares_at_the_fermi_level_percent": {"Sc 3d": 44, "Zr 4d": 25, "Sb 5p": 22, "C 2p": 4, "Sb 5s": 1, "the rest": 5}, "states_at_the_fermi_level_per_eV_per_atom_of_its_element": {"Sc 3d": 0.62, "Zr 4d": 1.04, "C 2p": 0.089, "Sb 5s": 0.019, "Sb 5p": 0.45}}, "ground_state": {"method": "r²SCAN", "program": "our DFT code", "energy_above_hull_meV_per_atom": 96, "magnetic_order": "none"}, "notes_on_the_results": {"notes": ["Part of Sc 3d lies far down, among the s bands, which pull its lower mark down to −7.8 eV, and can pull its centre too, which comes out at −2.57 eV, so neither is given as a value.", "Part of Zr 4d lies far down, among the s bands, which pull its lower mark down to −8.3 eV, and can pull its centre too, which comes out at −3.09 eV, so neither is given as a value.", "Part of Sb 5p lies far down, among the s bands, which pull its lower mark down to −6.0 eV, so that isn't given as a value.", "Within 1.5 eV of the Fermi level the density of states, per eV and atom and averaged over about 0.1 eV, is highest (0.67) at +0.55 eV. Within 1.5 eV of the Fermi level it is lowest (0.18) at −1.30 eV."]}, "run_times": {"this_property": ["Our DFT code, r²SCAN single point with density of states (8 atoms, 432 k-points, 2,420-point k-mesh for the density of states): 23 s on 16 vCPUs (AMD EPYC)."]}}